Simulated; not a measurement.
{"formula": "C10H10Ag3N3O12S2", "space_group": "Pc", "property": "electric field gradients and quadrupole couplings", "method": {"name": "r²SCAN+rVV10", "program": "dft", "known_error": "In our tests on 74 crystals, 83 quadrupole couplings of various elements lay typically 10% from the measured ones, and within 25% four times in five, though small ones can be far off."}, "notes": ["The gradients are for atoms at rest. Vzz is the tensor's principal value of largest size. A coupling is the size of eQVzz/h, for the isotope's tabulated quadrupole moment Q (Stone, IAEA, INDC(NDS)-0833, 2021). A site's number counts its element's sites in the structure's order.", "Our tests had no ²H, and no ¹⁴N in a molecule. Where water or a CH₃, NH₃ or NH₄ group turns, a measured coupling is an average, and can be far smaller.", "The remaining notes are on the crystal's structure and ground state.", "r²SCAN+rVV10 puts Cu's and Ag's filled d levels too high, so such a compound's gap is typically 0.6 to 1.1 eV too narrow, and can close."], "caution": "Some of these results are doubtful; see the notes after them.", "values": {"sites": {"Ag1": {"Vzz_1e21_V_per_m2": 5.27, "asymmetry": 0.6}, "Ag2": {"Vzz_1e21_V_per_m2": 8.49, "asymmetry": 0.97}, "Ag3": {"Vzz_1e21_V_per_m2": 7.18, "asymmetry": 0.32}, "C1": {"Vzz_1e21_V_per_m2": -3.54, "asymmetry": 0.77}, "C2": {"Vzz_1e21_V_per_m2": -1.34, "asymmetry": 0.33}, "C3": {"Vzz_1e21_V_per_m2": 2.24, "asymmetry": 0.46}, "C4": {"Vzz_1e21_V_per_m2": -2.77, "asymmetry": 0.95}, "C5": {"Vzz_1e21_V_per_m2": 3.75, "asymmetry": 0.25}, "C6": {"Vzz_1e21_V_per_m2": -2.87, "asymmetry": 0.89}, "C7": {"Vzz_1e21_V_per_m2": 3.76, "asymmetry": 0.23}, "C8": {"Vzz_1e21_V_per_m2": 2.38, "asymmetry": 0.5}, "C9": {"Vzz_1e21_V_per_m2": -1.37, "asymmetry": 0.14}, "C10": {"Vzz_1e21_V_per_m2": -3.36, "asymmetry": 0.79}, "O1": {"Vzz_1e21_V_per_m2": 21.1, "asymmetry": 0.75, "isotope": "17O", "quadrupole_coupling_size_MHz": 13.1, "highest_NQR_line_MHz": 3.6}, "O2": {"Vzz_1e21_V_per_m2": 12.7, "asymmetry": 0.06, "isotope": "17O", "quadrupole_coupling_size_MHz": 7.86, "highest_NQR_line_MHz": 2.36}, "O3": {"Vzz_1e21_V_per_m2": 21.7, "asymmetry": 0.61, "isotope": "17O", "quadrupole_coupling_size_MHz": 13.5, "highest_NQR_line_MHz": 3.8}, "O4": {"Vzz_1e21_V_per_m2": 21.4, "asymmetry": 0.78, "isotope": "17O", "quadrupole_coupling_size_MHz": 13.3, "highest_NQR_line_MHz": 3.64}, "O5": {"Vzz_1e21_V_per_m2": 13.1, "asymmetry": 0.07, "isotope": "17O", "quadrupole_coupling_size_MHz": 8.1, "highest_NQR_line_MHz": 2.43}, "O6": {"Vzz_1e21_V_per_m2": -11.3, "asymmetry": 0.77, "isotope": "17O", "quadrupole_coupling_size_MHz": 7.02, "highest_NQR_line_MHz": 1.93}, "O7": {"Vzz_1e21_V_per_m2": 12.0, "asymmetry": 0.37, "isotope": "17O", "quadrupole_coupling_size_MHz": 7.42, "highest_NQR_line_MHz": 2.17}, "O8": {"Vzz_1e21_V_per_m2": 12.2, "asymmetry": 0.37, "isotope": "17O", "quadrupole_coupling_size_MHz": 7.52, "highest_NQR_line_MHz": 2.2}, "O9": {"Vzz_1e21_V_per_m2": 11.7, "asymmetry": 0.9, "isotope": "17O", "quadrupole_coupling_size_MHz": 7.24, "highest_NQR_line_MHz": 1.95}, "O10": {"Vzz_1e21_V_per_m2": -12.0, "asymmetry": 0.9, "isotope": "17O", "quadrupole_coupling_size_MHz": 7.43, "highest_NQR_line_MHz": 2.0}, "O11": {"Vzz_1e21_V_per_m2": 12.0, "asymmetry": 0.31, "isotope": "17O", "quadrupole_coupling_size_MHz": 7.46, "highest_NQR_line_MHz": 2.2}, "O12": {"Vzz_1e21_V_per_m2": 12.1, "asymmetry": 0.37, "isotope": "17O", "quadrupole_coupling_size_MHz": 7.5, "highest_NQR_line_MHz": 2.19}, "N1": {"Vzz_1e21_V_per_m2": -0.72, "asymmetry": 0.45, "Vzz_axis": "at 89° to its shortest bond (to O)", "isotope": "14N", "quadrupole_coupling_size_MHz": 0.356, "highest_NQR_line_MHz": 0.307}, "N2": {"Vzz_1e21_V_per_m2": -3.58, "asymmetry": 0.73, "Vzz_axis": "at 90° to the line to its nearest atom, an H", "isotope": "14N", "quadrupole_coupling_size_MHz": 1.77, "highest_NQR_line_MHz": 1.65}, "N3": {"Vzz_1e21_V_per_m2": 3.28, "asymmetry": 0.79, "Vzz_axis": "at 89° to the line to its nearest atom, an H", "isotope": "14N", "quadrupole_coupling_size_MHz": 1.62, "highest_NQR_line_MHz": 1.53}, "H1": {"Vzz_1e21_V_per_m2": 3.31, "asymmetry": 0.11, "isotope": "2H", "quadrupole_coupling_size_MHz": 0.229, "highest_NQR_line_MHz": 0.178}, "H2": {"Vzz_1e21_V_per_m2": 3.0, "asymmetry": 0.14, "isotope": "2H", "quadrupole_coupling_size_MHz": 0.207, "highest_NQR_line_MHz": 0.163}, "H3": {"Vzz_1e21_V_per_m2": 2.69, "asymmetry": 0.09, "isotope": "2H", "quadrupole_coupling_size_MHz": 0.186, "highest_NQR_line_MHz": 0.143}, "H4": {"Vzz_1e21_V_per_m2": 2.86, "asymmetry": 0.07, "isotope": "2H", "quadrupole_coupling_size_MHz": 0.197, "highest_NQR_line_MHz": 0.151}, "H5": {"Vzz_1e21_V_per_m2": 2.5, "asymmetry": 0.21, "isotope": "2H", "quadrupole_coupling_size_MHz": 0.173, "highest_NQR_line_MHz": 0.139}, "H6": {"Vzz_1e21_V_per_m2": 2.82, "asymmetry": 0.03, "isotope": "2H", "quadrupole_coupling_size_MHz": 0.195, "highest_NQR_line_MHz": 0.148}, "H7": {"Vzz_1e21_V_per_m2": 2.81, "asymmetry": 0.04, "isotope": "2H", "quadrupole_coupling_size_MHz": 0.194, "highest_NQR_line_MHz": 0.148}, "H8": {"Vzz_1e21_V_per_m2": 2.16, "asymmetry": 0.24, "isotope": "2H", "quadrupole_coupling_size_MHz": 0.149, "highest_NQR_line_MHz": 0.121}, "H9": {"Vzz_1e21_V_per_m2": 2.8, "asymmetry": 0.06, "isotope": "2H", "quadrupole_coupling_size_MHz": 0.193, "highest_NQR_line_MHz": 0.148}, "H10": {"Vzz_1e21_V_per_m2": 2.72, "asymmetry": 0.08, "isotope": "2H", "quadrupole_coupling_size_MHz": 0.188, "highest_NQR_line_MHz": 0.145}, "S1": {"Vzz_1e21_V_per_m2": -0.72, "asymmetry": 0.75, "isotope": "33S", "quadrupole_coupling_size_MHz": 1.21, "highest_NQR_line_MHz": 0.657}, "S2": {"Vzz_1e21_V_per_m2": 0.69, "asymmetry": 0.55, "isotope": "33S", "quadrupole_coupling_size_MHz": 1.16, "highest_NQR_line_MHz": 0.611}}}, "structure": {"cell": {"a": 11.554, "b": 5.245, "c": 16.638, "beta": 123.29}, "sites": [["Ag", "2a", 0, 0.0851, 0], ["Ag", "2a", 0.1508, 0.2443, 0.4206], ["Ag", "2a", 0.2688, 0.2246, 0.8468], ["C", "2a", 0.4507, -0.0096, 0.724], ["C", "2a", 0.4727, 0.2168, 0.1843], ["C", "2a", 0.5771, 0.216, 0.5231], ["C", "2a", 0.5917, 0.4296, 0.4766], ["C", "2a", 0.6006, 0.3474, 0.2376], ["C", "2a", 0.6781, 0.0508, 0.369], ["C", "2a", 0.6819, 0.1482, 0.6137], ["C", "2a", 0.7014, 0.2662, 0.3275], ["C", "2a", 0.8051, 0.2924, 0.663], ["C", "2a", 0.8176, 0.4999, 0.1186], ["O", "2a", 0.0179, 0.3709, 0.526], ["O", "2a", 0.0513, 0.3917, 0.8079], ["O", "2a", 0.1081, 0.3543, 0.1416], ["O", "2a", 0.1625, 0.2426, 0.6726], ["O", "2a", 0.2319, 0.1281, 0.0306], ["O", "2a", 0.2738, 0.2222, 0.328], ["O", "2a", 0.3107, 0.429, 0.5697], ["O", "2a", 0.4166, 0.2807, 0.0137], ["O", "2a", 0.5018, 0.4987, 0.8917], ["O", "2a", 0.7636, 0.0347, 0.9519], ["O", "2a", 0.8769, 0.2506, 0.8385], ["O", "2a", 0.9735, 0.0516, 0.2786], ["N", "2a", 0.0969, 0.4176, 0.6139], ["N", "2a", 0.5511, 0.0669, 0.8133], ["N", "2a", 0.7138, 0.4386, 0.0286], ["H", "2a", 0.2088, 0.2697, 0.2603], ["H", "2a", 0.3609, 0.3133, 0.3483], ["H", "2a", 0.3561, 0.101, 0.687], ["H", "2a", 0.4819, 0.1079, 0.4855], ["H", "2a", 0.5338, 0.2264, 0.842], ["H", "2a", 0.6188, 0.5121, 0.2065], ["H", "2a", 0.6703, -0.0161, 0.6483], ["H", "2a", 0.7272, 0.2812, -0.0041], ["H", "2a", 0.7999, 0.3636, 0.3693], ["H", "2a", 0.9075, 0.3765, 0.1527], ["S", "2a", 0.3475, 0.306, 0.0656], ["S", "2a", 0.937, 0.2147, 0.7816]], "relaxed_in": "r²SCAN+rVV10", "starting_structure": "a measured one from the Crystallography Open Database"}, "ground_state": {"method": "r²SCAN+rVV10", "program": "dft", "energy_above_hull_meV_per_atom": 316, "magnetic_order": "none"}, "notes_on_the_results": {"notes": ["By Löwdin's projections, N1's p orbital along the axis of Vzz holds 1.16 electrons, and the two across it 0.98 each on average; N2's p orbital along the axis of Vzz holds 1.47 electrons, and the two across it 1.26 each on average; N3's p orbital along the axis of Vzz holds 1.18 electrons, and the two across it 1.40 each on average. These counts move charge from anions to cations, so they compare only between sites with like neighbours, and to about 0.03 electron. In our tests such counts followed large changes of a gradient, but not always those of about 10%.", "Where the asymmetry is near 1, Vzz's sign and axis say little.", "The remaining notes are on the crystal's structure and ground state.", "Its volume ends 5% smaller than in the measured structure from which it began."]}, "run_times": {"this_property": ["r²SCAN+rVV10 single point with electric field gradients (80 atoms, 60 k-points): 68 s on 16 vCPUs (AMD EPYC).", "r²SCAN+rVV10 single point (80 atoms, 60 k-points): 1.9 min on 16 vCPUs (AMD EPYC).", "Together these used 49 vCPU-minutes."]}}